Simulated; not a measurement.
{"series": "Ions by the loss of OH from TiCp(OH)ₙ, in the gas", "what_changes": "the number of OH ligands, n", "about": "These values are gathered from the members' own records, and the series may have further members that aren't given here. A pair of members is compared in the methods that have both. The methods disagree on it if two put it in opposite orders, each by more than any stated margin, and it's otherwise too close to tell if one is within that margin. Signs are counted likewise. A percentage is null where the mean size is within the margin. Agreement between methods doesn't show that they're right.", "quantities": [{"quantity": "the threshold at 0 K of dissociative attachment, with the electron on what is lost, in eV", "methods_and_checks": ["A threshold is the least energy that an electron has to bring for the parts at rest, with no barrier or resonance calculated, and a negative one means that the step gives out energy. Single points in PySCF, in a triple-zeta basis with diffuse functions (quadruple zeta for CCSD(T)), on ωB97X-D3(BJ) structures, with a shared spin–orbit shift and, unless the value is vertical, zero-point energy. A member may never have been made. Each ion has the lowest form that any start reached. Other isomers weren't searched for, and may lie lower. Thresholds of attachment aren't checked against measurements."], "members": [{"member": "e⁻ + TiCp(OH) → TiCp + OH⁻", "note": "The doublet of TiCp lies too close to its quartet to be sure of its spin.", "ωB97M-V": 3.81, "PBE0-D3(BJ)": 3.78, "r²SCAN-D4": 3.85, "B2GP-PLYP-D3(BJ)": 3.79, "CCSD(T)": 3.84}, {"member": "e⁻ + TiCp(OH)2 → TiCp(OH) + OH⁻", "ωB97M-V": 3.11, "PBE0-D3(BJ)": 3.16, "r²SCAN-D4": 3.29, "B2GP-PLYP-D3(BJ)": 3.13, "CCSD(T)": 3.21}, {"member": "e⁻ + TiCp(OH)3 → TiCp(OH)2 + OH⁻", "ωB97M-V": 2.13, "PBE0-D3(BJ)": 2.28, "r²SCAN-D4": 2.56, "B2GP-PLYP-D3(BJ)": 2.37}], "agreement": {"margin": 0.05, "all methods": {"on_each_member's_sign": {"agree": 3, "disagree": 0}, "on_each_pair's_order": {"agree": 3, "disagree": 0}}, "PBE0-D3(BJ) against ωB97M-V": {"on_each_member's_sign": {"agree": 3, "disagree": 0}, "on_each_pair's_order": {"agree": 3, "disagree": 0}, "mean_difference": 0.0567, "mean_absolute_difference_as_percent_of_the_mean_size": 2.5, "mean_absolute_difference_in_changes_between_members_as_percent_of_their_mean_size": 10.7}, "r²SCAN-D4 against ωB97M-V": {"on_each_member's_sign": {"agree": 3, "disagree": 0}, "on_each_pair's_order": {"agree": 3, "disagree": 0}, "mean_difference": 0.217, "mean_absolute_difference_as_percent_of_the_mean_size": 7.2, "mean_absolute_difference_in_changes_between_members_as_percent_of_their_mean_size": 23.2}, "B2GP-PLYP-D3(BJ) against ωB97M-V": {"on_each_member's_sign": {"agree": 3, "disagree": 0}, "on_each_pair's_order": {"agree": 3, "disagree": 0}, "mean_difference": 0.08, "mean_absolute_difference_as_percent_of_the_mean_size": 3.1, "mean_absolute_difference_in_changes_between_members_as_percent_of_their_mean_size": 15.5}, "CCSD(T) against ωB97M-V": {"on_each_member's_sign": {"agree": 2, "disagree": 0}, "on_each_pair's_order": {"agree": 1, "disagree": 0}, "mean_difference": 0.065, "mean_absolute_difference_as_percent_of_the_mean_size": 1.9, "mean_absolute_difference_in_changes_between_members_as_percent_of_their_mean_size": 10.0}}}, {"quantity": "the threshold at 0 K of dissociative ionisation, in eV", "methods_and_checks": ["A threshold is the least energy that an electron has to bring for the parts at rest, with no barrier or resonance calculated, and a negative one means that the step gives out energy. Single points in PySCF, in a triple-zeta basis with diffuse functions (quadruple zeta for CCSD(T)), on ωB97X-D3(BJ) structures, with a shared spin–orbit shift and, unless the value is vertical, zero-point energy. A member may never have been made. Each ion has the lowest form that any start reached. Other isomers weren't searched for, and may lie lower. The check that follows covers only the members that are marked as within it. On 16 measured thresholds of dissociative ionisation (of halomethanes, three hydrides and three carbonyls), ωB97M-V is off by a mean of 0.25 eV (2.1%), which passes the limit of 3% that was set beforehand, as do its trends."], "members": [{"member": "e⁻ + TiCp(OH) → TiCp⁺ + OH + 2 e⁻", "ωB97M-V": 10.93, "PBE0-D3(BJ)": 10.86, "r²SCAN-D4": 10.99, "B2GP-PLYP-D3(BJ)": 11.05, "CCSD(T)": 11.2}, {"member": "e⁻ + TiCp(OH)2 → TiCp(OH)⁺ + OH + 2 e⁻", "ωB97M-V": 10.89, "PBE0-D3(BJ)": 10.8, "r²SCAN-D4": 11.0, "B2GP-PLYP-D3(BJ)": 10.92, "CCSD(T)": 11.11}, {"member": "e⁻ + TiCp(OH)3 → TiCp(OH)2⁺ + OH + 2 e⁻", "ωB97M-V": 10.69, "PBE0-D3(BJ)": 10.6, "r²SCAN-D4": 10.75, "B2GP-PLYP-D3(BJ)": 10.69}], "agreement": {"margin": 0.05, "all methods": {"on_each_member's_sign": {"agree": 3, "disagree": 0}, "on_each_pair's_order": {"agree": 2, "disagree": 0, "too_close_to_tell": 1}}, "PBE0-D3(BJ) against ωB97M-V": {"on_each_member's_sign": {"agree": 3, "disagree": 0}, "on_each_pair's_order": {"agree": 2, "disagree": 0, "too_close_to_tell": 1}, "mean_difference": -0.0833, "mean_absolute_difference_as_percent_of_the_mean_size": 0.8, "mean_absolute_difference_in_changes_between_members_as_percent_of_their_mean_size": 8.3}, "r²SCAN-D4 against ωB97M-V": {"on_each_member's_sign": {"agree": 3, "disagree": 0}, "on_each_pair's_order": {"agree": 2, "disagree": 0, "too_close_to_tell": 1}, "mean_difference": 0.0767, "mean_absolute_difference_as_percent_of_the_mean_size": 0.7, "mean_absolute_difference_in_changes_between_members_as_percent_of_their_mean_size": 20.8}, "B2GP-PLYP-D3(BJ) against ωB97M-V": {"on_each_member's_sign": {"agree": 3, "disagree": 0}, "on_each_pair's_order": {"agree": 2, "disagree": 0, "too_close_to_tell": 1}, "mean_difference": 0.05, "mean_absolute_difference_as_percent_of_the_mean_size": 0.5, "mean_absolute_difference_in_changes_between_members_as_percent_of_their_mean_size": 50.0}, "CCSD(T) against ωB97M-V": {"on_each_member's_sign": {"agree": 2, "disagree": 0}, "on_each_pair's_order": {"agree": 0, "disagree": 0, "too_close_to_tell": 1}, "mean_difference": 0.245, "mean_absolute_difference_as_percent_of_the_mean_size": 2.2, "mean_absolute_difference_in_changes_between_members_as_percent_of_their_mean_size": null}}}, {"quantity": "the threshold at 0 K of dissociative attachment, with the electron on what remains, in eV", "methods_and_checks": ["A threshold is the least energy that an electron has to bring for the parts at rest, with no barrier or resonance calculated, and a negative one means that the step gives out energy. Single points in PySCF, in a triple-zeta basis with diffuse functions (quadruple zeta for CCSD(T)), on ωB97X-D3(BJ) structures, with a shared spin–orbit shift and, unless the value is vertical, zero-point energy. A member may never have been made. Each ion has the lowest form that any start reached. Other isomers weren't searched for, and may lie lower. Thresholds of attachment aren't checked against measurements."], "members": [{"member": "e⁻ + TiCp(OH) → TiCp⁻ + OH", "note": "The methods disagree on the spin of TiCp⁻: the quintet is lower in PBE0-D3(BJ) and r²SCAN-D4, by up to 0.15 eV. The relaxed TiCp⁻ is taken as the triplet in every method. In r²SCAN-D4, TiCp⁻ slid away from the electronic state that it started in.", "ωB97M-V": 4.98, "PBE0-D3(BJ)": 5.02, "r²SCAN-D4": 5.08, "B2GP-PLYP-D3(BJ)": 5.09, "CCSD(T)": 5.03}, {"member": "e⁻ + TiCp(OH)3 → TiCp(OH)2⁻ + OH", "note": "The singlet of TiCp(OH)2⁻ lies too close to its triplet to be sure of its spin.", "ωB97M-V": 3.82, "PBE0-D3(BJ)": 3.86, "r²SCAN-D4": 4.18, "B2GP-PLYP-D3(BJ)": 4.2}], "agreement": {"margin": 0.05, "all methods": {"on_each_member's_sign": {"agree": 2, "disagree": 0}, "on_each_pair's_order": {"agree": 1, "disagree": 0}}, "PBE0-D3(BJ) against ωB97M-V": {"on_each_member's_sign": {"agree": 2, "disagree": 0}, "on_each_pair's_order": {"agree": 1, "disagree": 0}, "mean_difference": 0.04, "mean_absolute_difference_as_percent_of_the_mean_size": 0.9, "mean_absolute_difference_in_changes_between_members_as_percent_of_their_mean_size": 0.0}, "r²SCAN-D4 against ωB97M-V": {"on_each_member's_sign": {"agree": 2, "disagree": 0}, "on_each_pair's_order": {"agree": 1, "disagree": 0}, "mean_difference": 0.23, "mean_absolute_difference_as_percent_of_the_mean_size": 5.2, "mean_absolute_difference_in_changes_between_members_as_percent_of_their_mean_size": 22.4}, "B2GP-PLYP-D3(BJ) against ωB97M-V": {"on_each_member's_sign": {"agree": 2, "disagree": 0}, "on_each_pair's_order": {"agree": 1, "disagree": 0}, "mean_difference": 0.245, "mean_absolute_difference_as_percent_of_the_mean_size": 5.6, "mean_absolute_difference_in_changes_between_members_as_percent_of_their_mean_size": 23.3}}}]}